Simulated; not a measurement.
{"formula": "Hf6ON", "space_group": "R-3", "property": "orbital make-up of the electronic states", "method": {"name": "r²SCAN, with Löwdin's projections of the states", "program": "our DFT code", "known_error": "In our tests on 61 crystals, our DFT code and VASP agreed within 0.05 eV on a centre and 1 point on a share nine times in ten, but another choice of orbitals often changes a share by 10 to 60% of itself, and typically moves a centre by 0.1 eV, or by 0.3 for an early metal's d and 0.7 for a metal's p."}, "notes": ["Our DFT code projects the states on free atoms' orbitals, made orthogonal by Löwdin's method, and our own script averages over energy, so counts and shares are approximate.", "A shell's centre is the mean energy of the middle 80% of its filled states, over all its element's atoms, and its marks are the means around their 10% and 90% points. Its count includes its share of the bonds, so a formally empty shell has one too.", "What a shell has below the lowest energy that is counted, as in the 2s bands of N, O and F, is left out, so its count can be short.", "Energies are from the Fermi level, and states are counted down to −12 eV. A shell may have gaps between its marks, so its centre is a mean and needn't be a level. Weight in a distant band can pull a mark far out, and the centre too.", "Densities of states are of both spins, and are converged to about 5%, except beside narrow peaks and in dips. Those at the Fermi level are averaged over about 0.1 eV, so beside a steep edge they take in its tail.", "The rest of the states lies in shells that aren't named, such as most elements' outer s, or in no orbital, as between the atoms. Most metals' empty p shells aren't projected on, so their neighbours' counts and shares take in part of that weight.", "These states are calculated without spin–orbit coupling, which would split Hf 5d."], "structure": {"cell": {"a": 5.56, "c": 15.46}, "sites": [["Hf", "18f", 0.0039, 0.344, 0.2496], ["O", "3a", 0, 0, 0], ["N", "3b", 0, 0, 0.5]], "relaxed_in": "r²SCAN", "starting_structure": "a calculated one from the Open Quantum Materials Database"}, "values": {"filled_shells": {"Hf 5d": {"electrons_per_atom": 2.8, "centre_eV": -1.86, "lower_mark_eV": -5.9, "upper_mark_eV": -0.4}, "O 2p": {"electrons_per_atom": 4.8, "centre_eV": -7.35, "lower_mark_eV": -7.7, "upper_mark_eV": -4.9}, "N 2p": {"electrons_per_atom": 4.1, "centre_eV": -5.22, "lower_mark_eV": -6.1, "upper_mark_eV": -2.7}}, "states_at_the_fermi_level_per_eV_per_atom": 0.36, "mean_states_per_eV_per_atom_in_ranges_from_the_fermi_level": {"−1.5 to 0 eV": 0.79, "−0.3 to 0 eV": 0.58, "0 to 0.3 eV": 0.32, "0 to 1.5 eV": 0.62}, "shares_at_the_fermi_level_percent": {"Hf 5d": 90, "N 2p": 2, "O 2p": 1, "the rest": 7}, "states_at_the_fermi_level_per_eV_per_atom_of_its_element": {"Hf 5d": 0.43, "O 2p": 0.036, "N 2p": 0.055}}, "ground_state": {"method": "r²SCAN", "program": "our DFT code", "energy_above_hull_meV_per_atom": 4, "magnetic_order": "none"}, "notes_on_the_results": {"notes": ["Within 1.5 eV of the Fermi level the density of states, per eV and atom and averaged over about 0.1 eV, is highest (1.15) at +0.95 eV. Within 1.5 eV of the Fermi level it is lowest (0.28) at +0.35 eV."]}, "run_times": {"this_property": ["Our DFT code, r²SCAN single point with density of states (8 atoms, 8×8×8 k-mesh, 14×14×14 k-mesh for the density of states): 30 s on 16 vCPUs (AMD EPYC)."]}}